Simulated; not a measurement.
{"formula": "Tl2LaNpS4", "space_group": "P2/m", "property": "refractive index and optical absorption", "method": {"name": "r²SCAN+rVV10 by independent particles, moved to HSE06's gap, without excitons, local fields, phonons or spin–orbit coupling", "program": "dft", "known_error": "We have no test on magnets, and in our tests on 54 other crystals with direct gaps over 1.2 eV, it missed the refractive index measured below the gap by 3% on average."}, "notes": ["Spin–orbit coupling, which is left out, splits a partly filled f shell, and may change the gap and this spectrum markedly.", "The onsets share the error of HSE06's gap. We have no test on such magnets, and in our tests on four magnetic dioxides of actinides HSE06 missed the measured gap by 0.3 eV on average.", "The remaining notes are on the crystal's structure and ground state.", "A partly filled 5f shell has several states in r²SCAN, and a calculation can end in one that is up to 0.1 eV per atom above the lowest, with another gap and another ranking of the magnetic orders.", "The ground state's moments on neptunium are the spins alone, without the orbital moments that spin–orbit coupling brings. The real moments on neptunium, and their order, may be quite different, or they may vanish.", "r²SCAN puts the filled 5f levels of neptunium too high and the empty ones too low, so the real gap may be much wider than r²SCAN's.", "With spin–orbit coupling a gap in r²SCAN+rVV10 is usually too narrow, so it needn't be nearer the real one than the gap without.", "r²SCAN+rVV10 can choose the wrong magnetic order, or give one to a crystal that really has none."], "caution": "Some of these results are doubtful; see the notes after them.", "values": {"refractive_index_at_long_wavelengths": 2.57, "electronic_permittivity": 6.6, "refractive_index_at_589_nm": 2.85, "refractive_index_at_589_nm_by_polarisation": {"at 8° from c": 2.72, "along b": 2.85, "nearly perpendicular to the bc plane": 2.98}, "birefringence_at_long_wavelengths": 0.087, "birefringence_at_589_nm": 0.258, "abbe_number": null, "onset_of_direct_absorption_at_1_per_μm_eV": 2.22, "onset_above_band_gap_eV": 0.29, "onset_of_direct_absorption_at_10_per_μm_eV": 2.58, "direct_absorption_at_589_nm_per_μm": 0.071, "efficiency_of_an_ideal_solar_cell_0.5_μm_thick_by_direct_absorption_percent": 14.8}, "structure": {"cell": {"a": 7.251, "b": 4.183, "c": 7.775, "beta": 108.03}, "sites": [["Tl", "1a", 0, 0, 0], ["Tl", "1e", 0.5, 0.5, 0], ["La", "1f", 0, 0.5, 0.5], ["Np", "1g", 0.5, 0, 0.5], ["S", "2m", 0.2426, 0, 0.7076], ["S", "2n", 0.2712, 0.5, 0.295]], "relaxed_in": "r²SCAN+rVV10", "starting_structure": "a calculated one from the Alexandria database"}, "ground_state": {"method": "r²SCAN+rVV10", "program": "dft", "energy_above_hull_meV_per_atom": 20, "magnetic_order": "antiferromagnetic"}, "notes_on_the_results": {"notes": ["Every transition is moved up by 0.92 eV, which makes the least direct gap 2.05 eV, as in HSE06. The band gap in HSE06 is 1.93 eV, and without phonons nothing is absorbed between the two.", "The transition across r²SCAN+rVV10's least direct gap is forbidden or nearly so: its Kane energy 2|p|²/m is under 0.01 eV. The first transition at that point whose mean Kane energy is 1 eV or more lies 2.36 eV higher.", "Some polarisation reaches 1 per μm at 2.19 eV, and at 2.51 eV all of them do, a spread of 0.32 eV. The first polarisation lies nearly perpendicular to the bc plane and the last at 12° from c, 82° apart.", "Up to 9 eV, the mean ε₂, smoothed by 0.1 eV, has peaks of 3.8 at 2.7 eV and 12 at 5.6 eV.", "Light of 589 nm lies above the direct gap, so the index there is the real part of a complex one, which we haven't tested and which can change fast with the wavelength. The mean index rises by 0.5395 from 656 to 486 nm, for an Abbe number of 3.4, which doesn't count, since the crystal absorbs at or near those wavelengths.", "Sunlight (AM1.5G) offers 16.3 mA/cm² above the band gap of 1.93 eV, of which a film 500 nm thick on a mirror, with no reflection at its front, absorbs 10.0 by direct transitions. With only the radiative loss of a perfect absorber with that gap, a film's efficiency would be 14.8%.", "In a magnet one shift for all transitions is crude, and those within an ion's own shell, which colour many such crystals, are missing. With Tl and Np, spin–orbit coupling could lower the edge by anything from almost nothing to about 1.2 eV, and no value from this spectrum is corrected for that. If p, d or f levels of Tl and Np form a band edge, spin–orbit coupling mixes them, which can brighten a weak or forbidden transition, though not one that parity forbids, and can shrink the spread between polarisations. r²SCAN+rVV10 misplaces the f levels of La and Np, so the transitions from or to them are unreliable."]}, "run_times": {"this_property": ["HSE06 single point with band energies, 2 runs (16 atoms, 20 k-points, bands at 10 k-points, spin-polarised): 13 to 18 min each on 16 vCPUs (Intel Xeon).", "PBEsol+U single point, with its SCF unconverged (16 atoms, 6 k-points, spin-polarised): 61 s on 4 vCPUs (Intel Xeon).", "PBEsol+U single point, 2 runs (16 atoms, 6 k-points, spin-polarised): 26 s to 1.9 min each on 4 vCPUs (Intel Xeon).", "PBEsol+U search for the lowest filling of the orbitals (16 atoms, 6 k-points, spin-polarised, light settings): 39 s on 4 vCPUs (Intel Xeon).", "r²SCAN+rVV10 single point with independent-particle optics, 2 runs (16 atoms, 84 k-points, spin-polarised): 1.8 min (1 k-point for the optics, 73 empty bands) and 28 min (128 empty bands, k·p interpolation between the k-points) on 16 vCPUs (Intel Xeon).", "Together these used 16 vCPU-hours."]}}